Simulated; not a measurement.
{"formula": "LaMgReO6", "space_group": "P312", "property": "spin–orbit splittings at the band edges", "method": {"name": "r²SCAN with spin–orbit coupling", "program": "dft", "known_error": "In our tests on 11 semiconductors with no atom heavier than tellurium, r²SCAN's split-off energies were typically 5% under the measured ones (in Carrier and Wei, arXiv:cond-mat/0403409), while its gaps are usually too narrow, and its spin splittings have had only one test against measurement (Sakano et al., arXiv:1205.3005)."}, "notes": ["The bands, and so the gap, were made self-consistent with spin–orbit coupling, with no atom moved.", "Coordinates of k are in the reciprocal axes of the conventional cell.", "The remaining notes are on the crystal's structure and ground state.", "The gap in r²SCAN is typically 20 to 30% too narrow, by our tests."], "values": {"r²SCAN_gap_without_the_coupling_eV": 2.44, "r²SCAN_gap_with_the_coupling_eV": 2.36, "valence_top_at": "near k = (0.25, 0, 0)", "conduction_bottom_at": "near k = (0, 0, 0.02)", "valence_spin_splitting_meV": 41, "conduction_spin_splitting_meV": 6, "conduction_spin_splitting_coefficient_α_eV_Å": 0.12}, "structure": {"cell": {"a": 5.2, "c": 5.117}, "sites": [["La", "1a", 0, 0, 0], ["Mg", "1d", "1/3", "2/3", 0.5], ["Re", "1f", "2/3", "1/3", 0.5], ["O", "6l", 0.3843, 0.0258, 0.7092]], "relaxed_in": "r²SCAN", "starting_structure": "a calculated one from the Alexandria database"}, "ground_state": {"method": "r²SCAN", "program": "dft", "energy_above_hull_meV_per_atom": 29, "magnetic_order": "none"}, "notes_on_the_results": {"notes": ["Without the coupling, neither edge is a threefold level that lies clear of the other bands, so no split-off energy is given.", "Spins at the valence edge: the band's two branches lie 41 meV apart. The edge is a valley away from the k-points at which time reversal makes them meet, so it has no linear coefficient. Of such points the band comes nearest to the edge at M, 104 meV lower, near which its branches part by 2αk, with α of 0.07 eV Å across [0 1 −1] and next to nothing along it.", "Spins at the conduction edge: the band's two branches lie 6.0 meV apart. The edge lies 0.026 Å⁻¹ from Γ, where time reversal makes them meet, and under 1 meV lower than the band there. Near Γ they part by 2αk, with a linear coefficient α of 0.12 eV Å along [0 0 1] and 0.06 across it. The spins point towards the point or away from it, in a radial pattern, one way where k lies along [0 0 1] and the other way where it lies across that. Their component along any one axis makes up at most 60% of their squared length, with each direction of k weighted by its splitting squared. Rashba's pattern makes up 0% of the spins' squared length, with the same weights."]}, "run_times": {"this_property": ["r²SCAN+SOC single point with band energies (9 atoms, 96 k-points, with a search for the band edges over many further k-points): 17 s on 16 vCPUs (Intel Xeon)."]}}